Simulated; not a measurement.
{"formula": "UOIBr2", "space_group": "C2/m", "property": "orbital make-up of the electronic states", "method": {"name": "r²SCAN+rVV10, with Löwdin's projections of the states", "program": "our DFT code", "known_error": "In our tests on 61 crystals, our DFT code and VASP agreed within 0.05 eV on a centre and 1 point on a share nine times in ten, but another choice of orbitals often changes a share by 10 to 60% of itself, and typically moves a centre by 0.1 eV, or by 0.3 for an early metal's d and 0.7 for a metal's p."}, "notes": ["Our DFT code projects the states on free atoms' orbitals, made orthogonal by Löwdin's method, and our own script averages over energy, so counts and shares are approximate.", "A shell's centre is the mean energy of the middle 80% of its filled states, over all its element's atoms, and its marks are the means around their 10% and 90% points. Its count includes its share of the bonds, so a formally empty shell has one too.", "What a shell has below the lowest energy that is counted, as in the 2s bands of N, O and F, is left out, so its count can be short.", "Energies are from the valence-band top, and states are counted down to −12 eV. A shell may have gaps between its marks, so its centre is a mean and needn't be a level. Weight in a distant band can pull a mark far out, and the centre too.", "In reality the 5f states of U are much changed by spin–orbit coupling and by correlation, which are left out, so their figures are only a rough guide.", "The shares of the highest filled and the lowest empty state are means over any states that are degenerate with them. Those within 0.3 eV can differ, since a flatter band nearby can outweigh that state.", "The rest of the states lies in shells that aren't named, such as most elements' outer s, or in no orbital, as between the atoms. Most metals' empty p shells aren't projected on, so their neighbours' counts and shares take in part of that weight.", "The d shell of U is wide enough to take in part of the neighbours' states, so its weight in the filled states can be too high.", "These states are calculated without spin–orbit coupling, which would split Br 4p and I 5p.", "The remaining notes are on the crystal's structure and ground state.", "A partly filled 5f shell has several states in r²SCAN, and a calculation can end in one that is up to 0.1 eV per atom above the lowest, with another gap and another ranking of the magnetic orders.", "The ground state's moments on uranium are the spins alone, without the orbital moments that spin–orbit coupling brings. The real moments on uranium, and their order, may be quite different, or they may vanish.", "r²SCAN puts the filled 5f levels of uranium too high and the empty ones too low, so the real gap may be much wider than r²SCAN's, as it was by 1.5 to 2 eV in our tests of three dioxides.", "With spin–orbit coupling a gap in r²SCAN+rVV10 is usually too narrow, so it needn't be nearer the real one than the gap without.", "r²SCAN+rVV10 can choose the wrong magnetic order, or give one to a crystal that really has none."], "caution": "The crystal's structure or ground state is in some doubt; see the notes after the results.", "values": {"filled_shells": {"U 6d": {"electrons_per_atom": 1.9, "centre_eV": -3.81, "lower_mark_eV": -6.7, "upper_mark_eV": -1.3}, "U 5f": {"electrons_per_atom": 2.7, "centre_eV": -1.53, "lower_mark_eV": -4.3, "upper_mark_eV": -0.4}, "O 2p": {"electrons_per_atom": 4.5, "centre_eV": -4.49, "lower_mark_eV": -5.9, "upper_mark_eV": -2.5}, "I 5p": {"electrons_per_atom": 5.0, "centre_eV": -1.26, "lower_mark_eV": -2.7, "upper_mark_eV": -0.4}, "Br 4p": {"electrons_per_atom": 5.1, "centre_eV": -2.3, "lower_mark_eV": -3.4, "upper_mark_eV": -1.2}}, "shares_within_0.3_eV_of_the_valence_band_top_percent": {"I 5p": 77, "U 5f": 13, "U 6d": 6, "Br 4p": 3, "O 2p": 1, "the rest": 1}, "shares_within_0.3_eV_of_the_conduction_band_bottom_percent": {"U 5f": 85, "Br 4p": 7, "I 5p": 3, "O 2p": 2, "U 6d": 2, "the rest": 1}, "shares_of_the_highest_filled_state_percent": {"I 5p": 75, "U 5f": 12, "Br 4p": 5, "U 6d": 4, "O 2p": 2, "the rest": 1}, "shares_of_the_lowest_empty_state_percent": {"U 5f": 85, "Br 4p": 6, "I 5p": 4, "O 2p": 3, "U 6d": 1, "the rest": 1}}, "structure": {"cell": {"a": 17.784, "b": 3.967, "c": 10.146, "beta": 121.77}, "sites": [["U", "4i", 0.1992, 0, 0.3152], ["O", "4i", 0.27, 0, 0.5846], ["I", "4i", 0.3607, 0, 0.3147], ["Br", "4i", 0.043, 0, 0.2871], ["Br", "4i", 0.3709, 0, 0.9337]], "relaxed_in": "r²SCAN+rVV10", "starting_structure": "a calculated one, made by putting other elements into a structure from the Materials Project or the Crystallography Open Database and relaxing it with the learned potential PET-OMat"}, "ground_state": {"method": "r²SCAN+rVV10", "program": "our DFT code", "energy_above_hull_meV_per_atom": 26, "magnetic_order": "antiferromagnetic"}, "notes_on_the_results": {"notes": ["The remaining notes are on the crystal's structure and ground state.", "A distortion to a lower symmetry strains the crystal by up to 0.3% and shifts atoms by up to 0.06 Å, which is averaged out in the structure that is given."]}, "run_times": {"this_property": ["Our DFT code, r²SCAN+rVV10 single point with density of states (20 atoms, 4×4×4 k-mesh, 392-point k-mesh for the density of states, spin-polarised): 20 min on 16 vCPUs (Intel Xeon)."]}}